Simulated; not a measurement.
{"series": "added F, on bare GaAs(110)", "what_changes": "the coverage", "about": "These values are gathered from the members' own records, and the series may have further members that aren't given here. A pair of members is compared in the methods that have both. The methods disagree on it if two put it in opposite orders, each by more than any stated margin, and it's otherwise too close to tell if one is within that margin. Signs are counted likewise. A percentage is null where the mean size is within the margin. Agreement between methods doesn't show that they're right.", "quantities": [{"quantity": "the mean energy of 1/2 F₂(g) → F(surface), in eV", "methods_and_checks": ["r²SCAN+rVV10, on the lowest structures that a search on learned potentials and DFT's relaxations found. A mean or a change counts from the starting surface. RPBE, rev-vdW-DF2 and HSE06 are single points on the r²SCAN+rVV10 structures and lattice, and of those only rev-vdW-DF2 has dispersion. The cell keeps the untreated lattice, so a modified layer can be strained. Energies have no zero-point, thermal or spin–orbit terms, and none is a barrier. Against measurements, r²SCAN+rVV10 overbound atoms on metals by a mean 12% of their bonds (28% for halogens), where RPBE erred by 5%, and its shifts of levels were off by 38%. Both missed our marks. No binding energy was checked on a semiconductor."], "members": [{"member": "1.5 per nm², or 1/3 for each (1×1) cell of the unreconstructed face", "note": "Back bonds broken in the cell: 4. Added atoms that lie beneath a neighbour: 0. Atoms other than H, N, O, S and halogens that lie over 1.2 Å from the starting places that they best match: 1 As (up to 3.0 Å) and 1 Ga (up to 1.7 Å). New bonds among the surface's own atoms: 1 Ga–Ga and 2 As–As.", "r²SCAN+rVV10": -3.26, "RPBE": -2.85, "rev-vdW-DF2": -3.11, "HSE06": -3.08}, {"member": "3.0 per nm², or 2/3 for each (1×1) cell of the unreconstructed face", "note": "Back bonds broken in the cell: 4. Added atoms that lie beneath a neighbour: 0. Atoms other than H, N, O, S and halogens that lie over 1.2 Å from the starting places that they best match: 1 As (up to 2.9 Å) and 1 Ga (up to 3.4 Å; 1 lifted by over 1.5 Å, and at most 1.6). New bonds among the surface's own atoms: 2 As–As and 1 As–Ga.", "r²SCAN+rVV10": -3.64, "RPBE": -3.23, "rev-vdW-DF2": -3.44, "HSE06": -3.48}, {"member": "4.4 per nm², or 1 for each (1×1) cell of the unreconstructed face", "note": "Back bonds broken in the cell: 5. Added atoms that lie beneath a neighbour: 0. Atoms other than H, N, O, S and halogens that lie over 1.2 Å from the starting places that they best match: 2 As (up to 3.3 Å) and 1 Ga (up to 3.2 Å; 1 lifted by over 1.5 Å, and at most 1.6). New bonds among the surface's own atoms: 3 As–As and 1 As–Ga.", "r²SCAN+rVV10": -3.58, "RPBE": -3.19, "rev-vdW-DF2": -3.39, "HSE06": -3.43}, {"member": "5.9 per nm², or 4/3 for each (1×1) cell of the unreconstructed face", "note": "Back bonds broken in the cell: 8. Added atoms that lie beneath a neighbour: 0. Atoms other than H, N, O, S and halogens that lie over 1.2 Å from the starting places that they best match: 2 As (up to 2.9 Å) and 2 Ga (up to 3.4 Å; 2 lifted by over 1.5 Å, and at most 1.7). New bonds among the surface's own atoms: 4 As–As and 2 As–Ga.", "r²SCAN+rVV10": -3.61, "RPBE": -3.21, "rev-vdW-DF2": -3.41, "HSE06": -3.46}, {"member": "8.9 per nm², or 2 for each (1×1) cell of the unreconstructed face", "note": "Back bonds broken in the cell: 12. Added atoms that lie beneath a neighbour: 4. Atoms other than H, N, O, S and halogens that lie over 1.2 Å from the starting places that they best match: 3 As (up to 3.5 Å) and 3 Ga (up to 6.6 Å; 1 lifted by over 1.5 Å, and at most 2.5). New bonds among the surface's own atoms: 6 As–As.", "r²SCAN+rVV10": -3.55, "RPBE": -3.06, "rev-vdW-DF2": -3.32, "HSE06": -3.36}, {"member": "11.8 per nm², or 8/3 for each (1×1) cell of the unreconstructed face", "note": "Back bonds broken in the cell: 18. Added atoms that lie beneath a neighbour: 2. Atoms other than H, N, O, S and halogens that lie over 1.2 Å from the starting places that they best match: 4 As (up to 5.0 Å) and 6 Ga (up to 4.0 Å; 2 lifted by over 1.5 Å, and at most 1.7). With so many moved, another matching of the atoms could give far fewer broken and new bonds. New bonds among the surface's own atoms: 4 As–Ga and 8 As–As.", "r²SCAN+rVV10": -3.53, "RPBE": -3.04, "rev-vdW-DF2": -3.29, "HSE06": -3.34}, {"member": "13.3 per nm², or 3 for each (1×1) cell of the unreconstructed face", "note": "Back bonds broken in the cell: 18. Added atoms that lie beneath a neighbour: 10. Atoms other than H, N, O, S and halogens that lie over 1.2 Å from the starting places that they best match: 3 As (up to 4.4 Å) and 3 Ga (up to 6.1 Å; 3 lifted by over 1.5 Å, and at most 4.3). New bonds among the surface's own atoms: 9 As–As.", "r²SCAN+rVV10": -3.54, "RPBE": -3.03, "rev-vdW-DF2": -3.29, "HSE06": -3.34}, {"member": "17.7 per nm², or 4 for each (1×1) cell of the unreconstructed face", "note": "Back bonds broken in the cell: 19. Added atoms that lie beneath a neighbour: 11. Atoms other than H, N, O, S and halogens that lie over 1.2 Å from the starting places that they best match: 4 As (up to 4.4 Å; 1 lifted by over 1.5 Å, and at most 3.3) and 3 Ga (up to 6.3 Å; 3 lifted by over 1.5 Å, and at most 4.3). New bonds among the surface's own atoms: 7 As–As.", "r²SCAN+rVV10": -3.44, "RPBE": -2.97, "rev-vdW-DF2": -3.22, "HSE06": -3.26}, {"member": "22.2 per nm², or 5 for each (1×1) cell of the unreconstructed face", "note": "Back bonds broken in the cell: 36. Added atoms that lie beneath a neighbour: 10. Atoms other than H, N, O, S and halogens that lie over 1.2 Å from the starting places that they best match: 6 As (up to 2.3 Å) and 10 Ga (up to 4.5 Å; 8 lifted by over 1.5 Å, and at most 4.3). With so many moved, another matching of the atoms could give far fewer broken and new bonds. New bonds among the surface's own atoms: 18 As–As and 2 Ga–Ga. Its own record lists a doubt.", "r²SCAN+rVV10": -3.43, "RPBE": -2.92, "rev-vdW-DF2": -3.2, "HSE06": -3.22}], "agreement": {"margin": 0.03, "all methods": {"on_each_member's_sign": {"agree": 9, "disagree": 0}, "on_each_pair's_order": {"agree": 29, "disagree": 0, "too_close_to_tell": 7}}, "RPBE against r²SCAN+rVV10": {"on_each_member's_sign": {"agree": 9, "disagree": 0}, "on_each_pair's_order": {"agree": 29, "disagree": 0, "too_close_to_tell": 7}, "mean_difference": 0.453, "mean_absolute_difference_as_percent_of_the_mean_size": 12.9, "mean_absolute_difference_in_changes_between_members_as_percent_of_their_mean_size": 44.5}, "rev-vdW-DF2 against r²SCAN+rVV10": {"on_each_member's_sign": {"agree": 9, "disagree": 0}, "on_each_pair's_order": {"agree": 29, "disagree": 0, "too_close_to_tell": 7}, "mean_difference": 0.212, "mean_absolute_difference_as_percent_of_the_mean_size": 6.0, "mean_absolute_difference_in_changes_between_members_as_percent_of_their_mean_size": 27.1}, "HSE06 against r²SCAN+rVV10": {"on_each_member's_sign": {"agree": 9, "disagree": 0}, "on_each_pair's_order": {"agree": 29, "disagree": 0, "too_close_to_tell": 7}, "mean_difference": 0.179, "mean_absolute_difference_as_percent_of_the_mean_size": 5.1, "mean_absolute_difference_in_changes_between_members_as_percent_of_their_mean_size": 19.5}}}, {"quantity": "the rise of the vacuum level over the slab's inside, in eV", "methods_and_checks": ["r²SCAN+rVV10, on the lowest structures that a search on learned potentials and DFT's relaxations found. A mean or a change counts from the starting surface. RPBE, rev-vdW-DF2 and HSE06 are single points on the r²SCAN+rVV10 structures and lattice, and of those only rev-vdW-DF2 has dispersion. The cell keeps the untreated lattice, so a modified layer can be strained. Energies have no zero-point, thermal or spin–orbit terms, and none is a barrier. Against measurements, r²SCAN+rVV10 overbound atoms on metals by a mean 12% of their bonds (28% for halogens), where RPBE erred by 5%, and its shifts of levels were off by 38%. Both missed our marks. No binding energy was checked on a semiconductor. A rebuilt layer's shift of levels depends on the structure that its search ended in, which all the methods share. In 76 such layers a second search moved it by a mean 22% (0.24 eV) in r²SCAN+rVV10, and by up to 2 eV, with a change of sign. It moved 78 plain overlayers' shifts by a mean 4%, and seven of those by 0.05 to 0.5 eV."], "members": [{"member": "1.5 per nm², or 1/3 for each (1×1) cell of the unreconstructed face", "r²SCAN+rVV10": 0.27, "RPBE": 0.26, "rev-vdW-DF2": 0.27, "HSE06": 0.29}, {"member": "3.0 per nm², or 2/3 for each (1×1) cell of the unreconstructed face", "r²SCAN+rVV10": 0.92, "RPBE": 0.9, "rev-vdW-DF2": 0.91, "HSE06": 0.96}, {"member": "4.4 per nm², or 1 for each (1×1) cell of the unreconstructed face", "r²SCAN+rVV10": 1.23, "RPBE": 1.21, "rev-vdW-DF2": 1.22, "HSE06": 1.29}, {"member": "5.9 per nm², or 4/3 for each (1×1) cell of the unreconstructed face", "r²SCAN+rVV10": 1.62, "RPBE": 1.6, "rev-vdW-DF2": 1.61, "HSE06": 1.71}, {"member": "8.9 per nm², or 2 for each (1×1) cell of the unreconstructed face", "r²SCAN+rVV10": 1.29, "RPBE": 1.27, "rev-vdW-DF2": 1.29, "HSE06": 1.37}, {"member": "11.8 per nm², or 8/3 for each (1×1) cell of the unreconstructed face", "r²SCAN+rVV10": 1.74, "RPBE": 1.7, "rev-vdW-DF2": 1.72, "HSE06": 1.83}, {"member": "13.3 per nm², or 3 for each (1×1) cell of the unreconstructed face", "r²SCAN+rVV10": 1.71, "RPBE": 1.7, "rev-vdW-DF2": 1.72, "HSE06": 1.79}, {"member": "17.7 per nm², or 4 for each (1×1) cell of the unreconstructed face", "r²SCAN+rVV10": 1.37, "RPBE": 1.37, "rev-vdW-DF2": 1.42, "HSE06": 1.47}, {"member": "22.2 per nm², or 5 for each (1×1) cell of the unreconstructed face", "note": "Its own record lists a doubt.", "r²SCAN+rVV10": 2.41, "RPBE": 2.35, "rev-vdW-DF2": 2.39, "HSE06": 2.56}], "agreement": {"margin": 0.03, "all methods": {"on_each_member's_sign": {"agree": 9, "disagree": 0}, "on_each_pair's_order": {"agree": 35, "disagree": 0, "too_close_to_tell": 1}}, "RPBE against r²SCAN+rVV10": {"on_each_member's_sign": {"agree": 9, "disagree": 0}, "on_each_pair's_order": {"agree": 35, "disagree": 0, "too_close_to_tell": 1}, "mean_difference": -0.0222, "mean_absolute_difference_as_percent_of_the_mean_size": 1.6, "mean_absolute_difference_in_changes_between_members_as_percent_of_their_mean_size": 2.8}, "rev-vdW-DF2 against r²SCAN+rVV10": {"on_each_member's_sign": {"agree": 9, "disagree": 0}, "on_each_pair's_order": {"agree": 35, "disagree": 0, "too_close_to_tell": 1}, "mean_difference": -0.00111, "mean_absolute_difference_as_percent_of_the_mean_size": 1.0, "mean_absolute_difference_in_changes_between_members_as_percent_of_their_mean_size": 3.2}, "HSE06 against r²SCAN+rVV10": {"on_each_member's_sign": {"agree": 9, "disagree": 0}, "on_each_pair's_order": {"agree": 35, "disagree": 0, "too_close_to_tell": 1}, "mean_difference": 0.0789, "mean_absolute_difference_as_percent_of_the_mean_size": 5.7, "mean_absolute_difference_in_changes_between_members_as_percent_of_their_mean_size": 6.3}}}, {"quantity": "the energy to take off GaF(g), in eV", "methods_and_checks": ["r²SCAN+rVV10. Each value is one local removal from the lowest structure that a search found, with ligands from within 5 Å. What stays behind was only relaxed, so a value is an upper bound, and can jump by several eV between members with the atom that was within reach and how well its hole heals. All the methods share those structures, so their agreement doesn't make such a jump a trend in etching. None has been checked against a measurement. RPBE, rev-vdW-DF2 and HSE06 are single points on the r²SCAN+rVV10 structures and lattice, and of those only rev-vdW-DF2 has dispersion. The cell keeps the untreated lattice, so a modified layer can be strained. Energies have no zero-point, thermal or spin–orbit terms, and none is a barrier."], "members": [{"member": "1.5 per nm², or 1/3 for each (1×1) cell of the unreconstructed face", "note": "Bonds cut: 1 Ga–Ga, 1 As–Ga and 2 Ga–F. It had 1 of its 1 ligand, but by the net change it left 1 of those behind, and took 1 from other atoms.", "r²SCAN+rVV10": 2.22, "RPBE": 0.82, "rev-vdW-DF2": 1.48, "HSE06": 1.72}, {"member": "3.0 per nm², or 2/3 for each (1×1) cell of the unreconstructed face", "note": "Bonds cut: 2 As–Ga and 1 Ga–F. It had 1 of its 1 ligand already.", "r²SCAN+rVV10": 2.7, "RPBE": 1.42, "rev-vdW-DF2": 1.92, "HSE06": 2.27}, {"member": "4.4 per nm², or 1 for each (1×1) cell of the unreconstructed face", "note": "Bonds cut: 3 As–Ga. It had 1 of its 1 ligand already. With the rest in its lowest known form it would be 2.70 eV in r²SCAN+rVV10.", "r²SCAN+rVV10": 2.94, "RPBE": 1.62, "rev-vdW-DF2": 2.07, "HSE06": 2.53}, {"member": "5.9 per nm², or 4/3 for each (1×1) cell of the unreconstructed face", "note": "Bonds cut: 2 As–Ga and 1 Ga–F. It had 1 of its 1 ligand already.", "r²SCAN+rVV10": 2.68, "RPBE": 1.4, "rev-vdW-DF2": 1.91, "HSE06": 2.23}, {"member": "11.8 per nm², or 8/3 for each (1×1) cell of the unreconstructed face", "note": "Bonds cut: 3 As–Ga. It had 1 of its 1 ligand already. With the rest in its lowest known form it would be 1.86 eV in r²SCAN+rVV10.", "r²SCAN+rVV10": 3.79, "RPBE": 2.32, "rev-vdW-DF2": 3.0, "HSE06": 3.39}, {"member": "13.3 per nm², or 3 for each (1×1) cell of the unreconstructed face", "note": "Bonds cut: 5 Ga–F. It had 1 of its 1 ligand already.", "r²SCAN+rVV10": 4.68, "RPBE": 3.23, "rev-vdW-DF2": 3.53, "HSE06": 4.45}, {"member": "17.7 per nm², or 4 for each (1×1) cell of the unreconstructed face", "note": "Bonds cut: 4 Ga–F. It had 1 of its 1 ligand already.", "r²SCAN+rVV10": 4.37, "RPBE": 2.96, "rev-vdW-DF2": 3.52, "HSE06": 4.0}, {"member": "22.2 per nm², or 5 for each (1×1) cell of the unreconstructed face", "note": "Bonds cut: 4 Ga–F and 1 Ga–Ga. It had 1 of its 1 ligand already. Its own record lists a doubt.", "r²SCAN+rVV10": 2.71, "RPBE": 1.28, "rev-vdW-DF2": 2.04, "HSE06": 2.11}], "agreement": {"margin": 0.03, "all methods": {"on_each_member's_sign": {"agree": 8, "disagree": 0}, "on_each_pair's_order": {"agree": 23, "disagree": 2, "too_close_to_tell": 3}}, "RPBE against r²SCAN+rVV10": {"on_each_member's_sign": {"agree": 8, "disagree": 0}, "on_each_pair's_order": {"agree": 25, "disagree": 0, "too_close_to_tell": 3}, "mean_difference": -1.38, "mean_absolute_difference_as_percent_of_the_mean_size": 42.3, "mean_absolute_difference_in_changes_between_members_as_percent_of_their_mean_size": 8.6}, "rev-vdW-DF2 against r²SCAN+rVV10": {"on_each_member's_sign": {"agree": 8, "disagree": 0}, "on_each_pair's_order": {"agree": 23, "disagree": 0, "too_close_to_tell": 5}, "mean_difference": -0.828, "mean_absolute_difference_as_percent_of_the_mean_size": 25.4, "mean_absolute_difference_in_changes_between_members_as_percent_of_their_mean_size": 14.6}, "HSE06 against r²SCAN+rVV10": {"on_each_member's_sign": {"agree": 8, "disagree": 0}, "on_each_pair's_order": {"agree": 25, "disagree": 0, "too_close_to_tell": 3}, "mean_difference": -0.424, "mean_absolute_difference_as_percent_of_the_mean_size": 13.0, "mean_absolute_difference_in_changes_between_members_as_percent_of_their_mean_size": 11.7}}}, {"quantity": "the energy to take off GaF₃(g), in eV", "methods_and_checks": ["r²SCAN+rVV10. Each value is one local removal from the lowest structure that a search found, with ligands from within 5 Å. What stays behind was only relaxed, so a value is an upper bound, and can jump by several eV between members with the atom that was within reach and how well its hole heals. All the methods share those structures, so their agreement doesn't make such a jump a trend in etching. None has been checked against a measurement. RPBE, rev-vdW-DF2 and HSE06 are single points on the r²SCAN+rVV10 structures and lattice, and of those only rev-vdW-DF2 has dispersion. The cell keeps the untreated lattice, so a modified layer can be strained. Energies have no zero-point, thermal or spin–orbit terms, and none is a barrier."], "members": [{"member": "3.0 per nm², or 2/3 for each (1×1) cell of the unreconstructed face", "note": "Bonds cut: 2 As–Ga and 2 Ga–F. It had 2 of its 3 ligands, and took 1 from other atoms. With the rest in its lowest known form it would be 3.64 eV in r²SCAN+rVV10.", "r²SCAN+rVV10": 4.97, "RPBE": 3.58, "rev-vdW-DF2": 4.28, "HSE06": 4.47}, {"member": "4.4 per nm², or 1 for each (1×1) cell of the unreconstructed face", "note": "Bonds cut: 3 As–Ga and 2 Ga–F. It had 1 of its 3 ligands, and took 2 from other atoms. With the rest in its lowest known form it would be 2.98 eV in r²SCAN+rVV10.", "r²SCAN+rVV10": 3.17, "RPBE": 2.09, "rev-vdW-DF2": 2.62, "HSE06": 2.73}, {"member": "5.9 per nm², or 4/3 for each (1×1) cell of the unreconstructed face", "note": "Bonds cut: 2 As–Ga and 2 Ga–F. It had 2 of its 3 ligands, and took 1 from other atoms. With the rest in its lowest known form it would be 3.43 eV in r²SCAN+rVV10.", "r²SCAN+rVV10": 4.71, "RPBE": 3.33, "rev-vdW-DF2": 4.05, "HSE06": 4.18}, {"member": "8.9 per nm², or 2 for each (1×1) cell of the unreconstructed face", "note": "Bonds cut: 1 As–Ga and 1 Ga–F. It had 3 of its 3 ligands already.", "r²SCAN+rVV10": 2.71, "RPBE": 1.1, "rev-vdW-DF2": 2.11, "HSE06": 1.95}, {"member": "11.8 per nm², or 8/3 for each (1×1) cell of the unreconstructed face", "note": "Bonds cut: 1 As–Ga and 2 Ga–F. It had 3 of its 3 ligands already.", "r²SCAN+rVV10": 2.89, "RPBE": 1.03, "rev-vdW-DF2": 2.19, "HSE06": 2.02}, {"member": "13.3 per nm², or 3 for each (1×1) cell of the unreconstructed face", "note": "Bonds cut: 7 Ga–F. It had 3 of its 3 ligands, but by the net change it left 1 of those behind, and took 1 from other atoms.", "r²SCAN+rVV10": 2.47, "RPBE": 0.6, "rev-vdW-DF2": 1.76, "HSE06": 1.58}, {"member": "17.7 per nm², or 4 for each (1×1) cell of the unreconstructed face", "note": "Bonds cut: 5 Ga–F and 1 As–F. It had 3 of its 3 ligands already.", "r²SCAN+rVV10": 3.42, "RPBE": 1.6, "rev-vdW-DF2": 2.67, "HSE06": 2.51}, {"member": "22.2 per nm², or 5 for each (1×1) cell of the unreconstructed face", "note": "Bonds cut: 4 Ga–F. It had 3 of its 3 ligands already. Its own record lists a doubt.", "r²SCAN+rVV10": 3.17, "RPBE": 1.53, "rev-vdW-DF2": 2.52, "HSE06": 2.42}], "agreement": {"margin": 0.03, "all methods": {"on_each_member's_sign": {"agree": 8, "disagree": 0}, "on_each_pair's_order": {"agree": 25, "disagree": 2, "too_close_to_tell": 1}}, "RPBE against r²SCAN+rVV10": {"on_each_member's_sign": {"agree": 8, "disagree": 0}, "on_each_pair's_order": {"agree": 25, "disagree": 2, "too_close_to_tell": 1}, "mean_difference": -1.58, "mean_absolute_difference_as_percent_of_the_mean_size": 46.0, "mean_absolute_difference_in_changes_between_members_as_percent_of_their_mean_size": 31.8}, "rev-vdW-DF2 against r²SCAN+rVV10": {"on_each_member's_sign": {"agree": 8, "disagree": 0}, "on_each_pair's_order": {"agree": 27, "disagree": 0, "too_close_to_tell": 1}, "mean_difference": -0.664, "mean_absolute_difference_as_percent_of_the_mean_size": 19.3, "mean_absolute_difference_in_changes_between_members_as_percent_of_their_mean_size": 7.3}, "HSE06 against r²SCAN+rVV10": {"on_each_member's_sign": {"agree": 8, "disagree": 0}, "on_each_pair's_order": {"agree": 26, "disagree": 1, "too_close_to_tell": 1}, "mean_difference": -0.706, "mean_absolute_difference_as_percent_of_the_mean_size": 20.5, "mean_absolute_difference_in_changes_between_members_as_percent_of_their_mean_size": 21.6}}}, {"quantity": "the energy to take off AsF₃(g), in eV", "methods_and_checks": ["r²SCAN+rVV10. Each value is one local removal from the lowest structure that a search found, with ligands from within 5 Å. What stays behind was only relaxed, so a value is an upper bound, and can jump by several eV between members with the atom that was within reach and how well its hole heals. All the methods share those structures, so their agreement doesn't make such a jump a trend in etching. None has been checked against a measurement. RPBE, rev-vdW-DF2 and HSE06 are single points on the r²SCAN+rVV10 structures and lattice, and of those only rev-vdW-DF2 has dispersion. The cell keeps the untreated lattice, so a modified layer can be strained. Energies have no zero-point, thermal or spin–orbit terms, and none is a barrier."], "members": [{"member": "3.0 per nm², or 2/3 for each (1×1) cell of the unreconstructed face", "note": "Bonds cut: 2 As–As, 1 As–Ga and 4 Ga–F. It had none of its 3 ligands, and took 3 from other atoms.", "r²SCAN+rVV10": 4.79, "RPBE": 3.03, "rev-vdW-DF2": 3.69, "HSE06": 4.15}, {"member": "4.4 per nm², or 1 for each (1×1) cell of the unreconstructed face", "note": "Bonds cut: 2 As–As, 1 As–Ga and 5 Ga–F. It had none of its 3 ligands, and took 3 from other atoms. With the rest in its lowest known form it would be 4.01 eV in r²SCAN+rVV10.", "r²SCAN+rVV10": 5.43, "RPBE": 3.8, "rev-vdW-DF2": 4.58, "HSE06": 4.8}, {"member": "5.9 per nm², or 4/3 for each (1×1) cell of the unreconstructed face", "note": "Bonds cut: 1 As–Ga, 2 As–As and 4 Ga–F. It had none of its 3 ligands, and took 3 from other atoms. With the rest in its lowest known form it would be 4.13 eV in r²SCAN+rVV10.", "r²SCAN+rVV10": 4.57, "RPBE": 3.0, "rev-vdW-DF2": 3.62, "HSE06": 3.93}, {"member": "8.9 per nm², or 2 for each (1×1) cell of the unreconstructed face", "note": "Bonds cut: 2 As–As, 1 As–Ga and 5 Ga–F. It had none of its 3 ligands, and took 3 from other atoms.", "r²SCAN+rVV10": 3.61, "RPBE": 2.21, "rev-vdW-DF2": 2.95, "HSE06": 2.96}, {"member": "11.8 per nm², or 8/3 for each (1×1) cell of the unreconstructed face", "note": "Bonds cut: 2 As–As, 1 As–Ga and 4 Ga–F. It had none of its 3 ligands, and took 3 from other atoms.", "r²SCAN+rVV10": 3.78, "RPBE": 1.75, "rev-vdW-DF2": 2.68, "HSE06": 2.9}, {"member": "13.3 per nm², or 3 for each (1×1) cell of the unreconstructed face", "note": "Bonds cut: 2 As–As, 1 As–Ga and 6 Ga–F. It had none of its 3 ligands, and took 3 from other atoms.", "r²SCAN+rVV10": 4.04, "RPBE": 1.75, "rev-vdW-DF2": 2.78, "HSE06": 3.07}, {"member": "17.7 per nm², or 4 for each (1×1) cell of the unreconstructed face", "note": "Bonds cut: 1 As–F and 1 Ga–F. It had 3 of its 3 ligands already.", "r²SCAN+rVV10": 1.33, "RPBE": 0.22, "rev-vdW-DF2": 1.03, "HSE06": 0.71}, {"member": "22.2 per nm², or 5 for each (1×1) cell of the unreconstructed face", "note": "Bonds cut: 3 As–As and 5 Ga–F. It had none of its 3 ligands, and took 3 from other atoms. Its own record lists a doubt.", "r²SCAN+rVV10": 2.64, "RPBE": 0.38, "rev-vdW-DF2": 1.83, "HSE06": 1.44}], "agreement": {"margin": 0.03, "all methods": {"on_each_member's_sign": {"agree": 8, "disagree": 0}, "on_each_pair's_order": {"agree": 24, "disagree": 2, "too_close_to_tell": 2}}, "RPBE against r²SCAN+rVV10": {"on_each_member's_sign": {"agree": 8, "disagree": 0}, "on_each_pair's_order": {"agree": 24, "disagree": 2, "too_close_to_tell": 2}, "mean_difference": -1.76, "mean_absolute_difference_as_percent_of_the_mean_size": 46.5, "mean_absolute_difference_in_changes_between_members_as_percent_of_their_mean_size": 33.0}, "rev-vdW-DF2 against r²SCAN+rVV10": {"on_each_member's_sign": {"agree": 8, "disagree": 0}, "on_each_pair's_order": {"agree": 26, "disagree": 2}, "mean_difference": -0.879, "mean_absolute_difference_as_percent_of_the_mean_size": 23.3, "mean_absolute_difference_in_changes_between_members_as_percent_of_their_mean_size": 23.2}, "HSE06 against r²SCAN+rVV10": {"on_each_member's_sign": {"agree": 8, "disagree": 0}, "on_each_pair's_order": {"agree": 27, "disagree": 1}, "mean_difference": -0.779, "mean_absolute_difference_as_percent_of_the_mean_size": 20.6, "mean_absolute_difference_in_changes_between_members_as_percent_of_their_mean_size": 15.2}}}]}